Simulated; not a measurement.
{"formula": "C12H11N3O5", "space_group": "P2_1", "property": "refractive index and optical absorption", "method": {"name": "r²SCAN+rVV10 by independent particles, moved to HSE06's gap, without excitons, local fields, phonons or spin–orbit coupling", "program": "dft", "known_error": "In our tests on three crystals of molecules or rare-gas atoms the refractive index was 6 to 9% too high, partly because their relaxed cells are denser than the measured ones."}, "notes": ["Local fields, which are strong in a molecule or a molecular ion, would lower the index most along its bonds, and can halve the birefringence, though they hardly changed a carbonate's.", "The onsets rest on HSE06's gap, which is too narrow in such crystals, and leave out excitons, which lower a real edge and so take back much of that error, or reverse it. In our two tests, that gap lay 0.3 and 0.4 eV above the measured edge of absorption.", "Coordinates of k are in the reciprocal axes of the conventional cell.", "The remaining notes are on the crystal's structure and ground state.", "In a crystal of molecules, the gap in r²SCAN+rVV10 was typically 35 to 45% narrower than by G₀W₀ in our tests."], "values": {"refractive_index_at_long_wavelengths": 1.83, "electronic_permittivity": 3.33, "refractive_index_at_589_nm": 1.9, "refractive_index_at_589_nm_by_polarisation": {"along b": 1.81, "at 45° from c": 1.88, "at 37° from a": 2.01}, "birefringence_at_long_wavelengths": 0.187, "birefringence_at_589_nm": 0.202, "abbe_number": 12, "onset_of_direct_absorption_at_1_per_μm_eV": 3.22, "onset_above_band_gap_eV": 0.13, "onset_of_direct_absorption_at_10_per_μm_eV": 3.29, "direct_absorption_at_589_nm_per_μm": 0, "efficiency_of_an_ideal_solar_cell_0.5_μm_thick_by_direct_absorption_percent": 2.4}, "structure": {"cell": {"a": 10.89, "b": 4.506, "c": 11.806, "beta": 97.84}, "sites": [["C", "2a", 0.0607, 0, 0.2697], ["C", "2a", 0.1283, 0.3228, 0.4384], ["C", "2a", 0.14, 0.9056, 0.9116], ["C", "2a", 0.1472, 0.2199, 0.3316], ["C", "2a", 0.2095, 0.5233, 0.499], ["C", "2a", 0.2143, 0.6911, 0.9667], ["C", "2a", 0.25, 0.3201, 0.2802], ["C", "2a", 0.2589, 0.9184, 0.7609], ["C", "2a", 0.3101, 0.6258, 0.451], ["C", "2a", 0.3156, 0.5801, 0.9162], ["C", "2a", 0.3295, 0.5303, 0.3422], ["C", "2a", 0.3362, 0.7014, 0.8099], ["H", "2a", 0.0485, 0.2429, 0.4751], ["H", "2a", 0.0605, 0.997, 0.9453], ["H", "2a", 0.1048, 0.1823, 0.7672], ["H", "2a", 0.1952, 0.6058, 0.0481], ["H", "2a", 0.1917, 0.5972, 0.5822], ["H", "2a", 0.1933, 0.0537, 0.1624], ["H", "2a", 0.2715, 1.0251, 0.681], ["H", "2a", 0.3746, 0.7849, 0.4945], ["H", "2a", 0.373, 0.2885, 0.044], ["H", "2a", 0.4118, 0.6217, 0.7673], ["H", "2a", 0.4535, 0.2704, 0.9253], ["O", "2a", 0.0328, 0.421, 0.6874], ["O", "2a", 0.0874, 0.9031, 0.1738], ["O", "2a", 0.2695, 0.2095, 0.1808], ["O", "2a", 0.4329, 0.6432, 0.1906], ["O", "2a", 0.4841, 0.2769, 0.6397], ["N", "2a", 0.1625, 0.016, 0.8106], ["N", "2a", 0.3898, 0.3691, 0.9676], ["N", "2a", 0.4323, 0.656, 0.2951]], "relaxed_in": "r²SCAN+rVV10", "starting_structure": "a measured one from the Crystallography Open Database"}, "ground_state": {"method": "r²SCAN+rVV10", "program": "dft", "energy_above_hull_meV_per_atom": 290, "magnetic_order": "none"}, "notes_on_the_results": {"notes": ["Every transition is moved up by 0.82 eV, which makes the least direct gap 3.22 eV, as in HSE06. The band gap in HSE06 is 3.09 eV, and without phonons nothing is absorbed between the two.", "The transition across r²SCAN+rVV10's least direct gap, at a point near k = (0, 0.45, 0), is weak: its Kane energy 2|p|²/m is 0.03 eV, as a mean over polarisations. Several states lie at each end, and the Kane energy is summed over those at one end. The first transition at that point whose mean Kane energy is 1 eV or more lies 1.48 eV higher. But absorption is strong just above that gap, so the transition across the least direct gap doesn't describe the edge.", "Up to 10 eV, the mean ε₂, smoothed by 0.1 eV, has 7 peaks, of which the lowest in energy and the most prominent are 2.6 at 3.4 eV, 4.5 at 4.8 eV, 3.9 at 5.5 eV and 4.9 at 6.2 eV.", "Sunlight (AM1.5G) offers 1.4 mA/cm² above the band gap of 3.09 eV, of which a film 500 nm thick on a mirror, with no reflection at its front, absorbs 0.9 by direct transitions. With only the radiative loss of a perfect absorber with that gap, a film's efficiency would be 2.4%."]}, "run_times": {"this_property": ["HSE06 single point with band energies (62 atoms, 20 k-points, bands at 8 k-points): 32 s on 32 vCPUs (AMD EPYC).", "r²SCAN+rVV10 single point with independent-particle optics (62 atoms, 30 k-points, 248 bands, k·p interpolation between the k-points): 31 s on 16 vCPUs (AMD EPYC).", "r²SCAN+rVV10 single point with independent-particle optics (62 atoms, 30 k-points, 1 k-point for the optics, 79 empty bands): 27 s on 16 vCPUs (AMD EPYC).", "Together these used 33 vCPU-minutes."]}}